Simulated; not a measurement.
{"material": "amorphous Zr₀.₉Al₀.₁O₁.₉₅ on 4H-SiC", "family": "amorphous insulators on GaN and silicon carbide", "design": {"channel": "4H-SiC", "host": "Zr", "guest": "Al", "share": 0.1, "nitrogen": 0}, "what": "band alignment of amorphous Zr₀.₉Al₀.₁O₁.₉₅ on 4H-SiC(0001)", "method": "The line-up is the mean of 10 stacks in r²SCAN, and the insulator's edges are the median of 6 vibrating cells in dielectric-dependent PBE0. All were quenched with the learned potential PET-MAD. The channel's edges are HSE06's, with spin–orbit coupling. The code is our DFT code, but for the channel's lattice and spin–orbit shift and the permittivity, which are VASP's. The interfaces are abrupt, with no interlayer. A stack has a gap if r²SCAN gives it over 0.3 eV at its one k-point. The others are averaged in, and the barriers are unsound if they are the majority. The optical permittivity is from r²SCAN in VASP.", "check_against_measurements": {"summary": "Barriers for holes were compared with 18 photoemission values from three groups, mostly of simple oxides on GaN. A change of insulator within one group's values was 0.63 eV off, against 1.03 eV for predicting no change, but among the metal oxides alone it was hardly better than predicting no change. Barriers for electrons failed the same check (1.6 eV off, no better than no change), and oxynitrides, the interface's own dipole and the other properties are unchecked.", "properties": {"barrier for holes": {"bar": "missed, with an error in a change of 0.63 eV, where 0.5 was allowed and predicting no change gives 1.03", "least_change_taken_as_resolved": "0.65 eV"}}, "failed": {"barrier for electrons": "an error in a change of 1.63 eV, against a bar of 0.50 and 1.60 for predicting no change"}}, "known_limit": "Against 12 measured cases on GaN and SiC, ten of this method's conduction edges were within about 0.8 eV, as often high as low. MgO's was about 3 eV too low, and that of an oxide of Al and Ti 1.5 eV too high. So a change in the barrier for electrons between insulators was no better than predicting none.", "caveats": ["By our own rule, a cell is partly crystallised if its cations' strongest Bragg peak is over half a perfect crystal's. Glassy ones have 0.15 to 0.4 of it, and some lie between.", "The hybrid's gaps of these glasses can miss those of real films by about 2 eV either way. Silica's is 9.9 eV against a measured 8.9 (Afanas'ev and Stesmans, 2000), and MgO's barriers on GaN are 2.3 eV for holes and 0.1 for electrons, against a measured 1.2 and 2.8 (Supardan and colleagues, 2019)."], "percent_of_stacks_with_a_gap": 100.0, "channel_gap_ev": 3.137, "values": {"electron_barrier_ev": 0.43, "hole_barrier_ev": 2.078, "insulator_gap_ev": 5.645, "density_g_cm3": 5.057, "optical_permittivity": 4.309}, "standard_errors_of_sampling": {"electron_barrier_ev": 0.064, "hole_barrier_ev": 0.06, "insulator_gap_ev": 0.057, "density_g_cm3": 0.036, "optical_permittivity": 0.02}, "partly_crystallised_but_counted_with_the_rest": {"stacks": "0 of 10", "cells_of_the_glass": "0 of 6"}, "definitions": "The barrier for holes is the channel's valence edge less the insulator's, and that for electrons is the insulator's conduction edge less the channel's. By our own rule, the glass's valence edge passes over one filled level for every 20 anions, which in oxides usually puts it 0.2 to 0.7 eV under the highest, and with nitrogen can put it further. Its conduction edge passes over up to as many empty levels that are spread over fewer than ten atoms.", "run_times": ["r²SCAN and HSE06 on the channel's crystal in our DFT code (8 atoms): 8 s on 16 vCPUs (Intel Xeon).", "melt, quench and vibrations of the glass with PET-MAD, 6 runs (103 atoms): 2,084 to 2,220 s each on 4 vCPUs (AMD EPYC).", "r²SCAN relaxation of the glass in our DFT code, 6 runs (103 atoms): 127 to 911 s each on 16 vCPUs (AMD EPYC, Intel Xeon).", "levels of the glass in our DFT code, once with HSE06 and twice with dielectric-dependent PBE0, 6 runs (103 atoms): 203 to 425 s each on 16 vCPUs (AMD EPYC, Intel Xeon).", "melt and quench of the insulator on the channel with PET-MAD, 10 runs (283 atoms): 1,356 to 1,946 s each on 16 vCPUs (AMD EPYC).", "r²SCAN relaxation of the stack in our DFT code, 10 runs (379 atoms): 182 to 670 s each on 16 vCPUs (AMD EPYC, Intel Xeon)."]}